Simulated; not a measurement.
{"formula": "HfB2", "space_group": "P6/mmm", "property": "relaxed structure and ground state", "method": {"name": "PBE", "program": "dft", "in_general": "The crystal is relaxed with density functional theory in a plane-wave PAW code, using PBE, a GGA functional, with spin. DFT starts from a learned potential's guess (PET-MAD or PET-OMat) where that lies near the starting structure, and from the starting structure too where the guess goes far. A few collinear magnetic orders are tried wherever a moment survives, and the relaxation keeps the starting symmetry unless such an order lowers it. All this is at 0 K, for perfectly ordered crystals, without zero-point energy, spin–orbit coupling, a Hubbard U or long-range dispersion forces."}, "structure": {"cell": {"a": 3.146, "c": 3.486}, "sites": [["Hf", "1a", 0, 0, 0], ["B", "2d", "1/3", "2/3", 0.5]], "relaxed_in": "PBE", "starting_structure": "a measured one from the Crystallography Open Database", "before_relaxation": {"space_group": "P6/mmm", "cell": {"a": 3.14, "c": 3.48}, "sites": [["Hf", "1a", 0, 0, 0], ["B", "2d", "1/3", "2/3", 0.5]]}}, "values": {"volume_Å3_per_atom": 9.96, "density_g_per_cm3": 11.12, "formation_energy_eV_per_atom": -1.008, "band_gap_eV": 0.0, "magnetic_order": "none"}, "measured": ["Measured at an unlisted temperature: a = 3.140 Å and c = 3.480 Å (Holleck, Journal of Nuclear Materials, 1967; COD 1510711). The relaxed volume is 0.6% larger."], "notes_on_the_results": {"notes": ["Relaxed HfB₂: space group P6/mmm, 3 atoms in the primitive cell, 9.96 Å³ per atom, 11.12 g/cm³", "Neighbours: Hf has 12 B at 2.52 Å and 8 Hf (6 at 3.15 and 2 at 3.49 Å). B has 3 B at 1.82 Å and 6 Hf at 2.52 Å.", "Formation energy: −1.008 eV per atom, from hcp Hf (space group P6_3/mmc) and α-rhombohedral B (space group R-3m).", "Magnetism: no moments. No lower state came from starting with parallel spins.", "Band gap (PBE): none, so it is a metal. Its electrons could fill whole bands, but these overlap the next by at least 1.25 eV. The density of states at the Fermi level, averaged over about 0.1 eV, is 0.09 per eV per atom."]}, "run_times": {"this_calculation": ["PBE single point, 4 runs (3 atoms): from 1 s (448 k-points, spin-polarised) to 2 s (1,210 k-points, spin-polarised, light settings) on 4 vCPUs (AMD EPYC), summing to 6 s.", "PBE relaxation, 2 runs (3 atoms): 4 s (1,584 k-points, 5 steps) and 14 s (8,379 k-points, 6 steps) on 4 vCPUs (AMD EPYC).", "PBE single point with band energies (3 atoms, 1,617 k-points, bands at 500 k-points): 3 s on 4 vCPUs (AMD EPYC).", "Together these used 1.8 vCPU-minutes."]}}